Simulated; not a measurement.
{"formula": "CaLa5In6", "space_group": "Cmmm", "property": "relaxed structure and formation energy", "method": {"name": "r²SCAN", "program": "dft", "known_error": "On alloys and other crystals with few anions or none in our tests, it missed measured formation enthalpies by 0.05 eV per atom and volumes by 1.5% on average. Its competing phases and elements may have used any of our builds. Put on one zero, their energies agreed within 0.13 meV per atom in nine of ten, but about one magnetic run in fifty ended in another state."}, "notes": ["A learned potential took the relaxation's first steps, and DFT finished it. No distortion of lower symmetry was looked for, except any that an order of spins or orbitals brings, so the crystal may be unstable against one.", "The hull is built from a list of measured and predicted phases of these elements, in the same method. Most of those were relaxed by a learned potential and then loosely by DFT, which in a few left the potential's cell as it was.", "The states at the Fermi level are averaged over about 0.1 eV.", "A label such as La1 counts that element's sites, in the structure's order.", "The formation energy is relative to fcc Ca, double hcp La and tetragonal In.", "Our list of phases has no other structure of this formula, so none was compared."], "values": {"formation_energy_eV_per_atom": -0.634, "energy_above_hull_meV_per_atom": 14, "cohesive_energy_eV_per_atom": 3.64, "band_gap_eV": 0.0, "states_at_fermi_level_per_eV_per_atom": 0.52, "unenhanced_sommerfeld_coefficient_mJ_per_K2_per_mol_of_atoms": 1.22, "density_g_per_cm3": 6.44, "volume_Å3_per_atom": 30.6, "magnetic_order": "none", "dimensions_of_bonding": 3, "is_polar": false, "nearest_neighbours_Å": {"Ca–In": 3.35, "La–In": 3.36}, "neighbours": {"Ca": "8 In (4 at 3.35 and 4 at 3.41 Å) and 6 La (4 at 3.88 and 2 at 3.96 Å)", "La1": "8 In (4 at 3.40 and 4 at 3.41 Å), 2 Ca at 3.96 Å and 4 La at 3.97 Å", "La2": "8 In (2 at 3.36, 4 at 3.38 and 2 at 3.48 Å), 2 Ca at 3.88 Å and 4 La (2 at 3.97 and 2 at 4.02 Å)", "La3": "8 In (6 at 3.44 and 2 at 3.46 Å) and 6 La (2 at 3.85 and 4 at 3.97 Å)", "In1": "6 La (2 at 3.36, 2 at 3.41 and 2 at 3.46 Å) and 2 Ca at 3.41 Å", "In2": "1 Ca at 3.35 Å and 7 La at 3.38 to 3.48 Å"}, "shortest_distances_of_other_pairs_Å": {"In–In": 3.87}, "lowest_mixture_of_other_formulas": [{"formula": "LaIn", "space_group": "I4/mmm", "share_of_atoms": 0.833, "formation_energy_eV_per_atom": -0.66, "structure_is_from": "our own calculations"}, {"formula": "CaIn", "space_group": "I4/mmm", "share_of_atoms": 0.167, "formation_energy_eV_per_atom": -0.586, "structure_is_from": "the Materials Project"}], "energy_above_that_mixture_meV_per_atom": 14}, "structure": {"cell": {"a": 5.549, "b": 16.69, "c": 7.929}, "sites": [["Ca", "2a", 0, 0, 0], ["La", "2d", 0, 0, 0.5], ["La", "4i", 0, 0.3373, 0], ["La", "4j", 0, 0.33, 0.5], ["In", "4l", 0, 0.5, 0.2492], ["In", "8n", 0, 0.1637, 0.244]], "relaxed_in": "r²SCAN", "before_relaxation": {"source": "a calculated one from the Alexandria database", "space_group": "Cmmm", "cell": {"a": 5.56, "b": 16.733, "c": 7.883}, "sites": [["Ca", "2a", 0, 0, 0], ["La", "2d", 0, 0, 0.5], ["La", "4i", 0, 0.3368, 0], ["La", "4j", 0, 0.3299, 0.5], ["In", "4l", 0, 0.5, 0.2495], ["In", "8n", 0, 0.1638, 0.2436]]}}, "notes_on_the_results": {"notes": ["The relaxed crystal is itself among the listed phases, one from Alexandria.", "No lower state came from starting with parallel or opposed spins."]}, "run_times": {"relaxation_and_ground_state": ["The learned potential PET-MAD, first guess at the structure, which DFT may not use (12 atoms): 16 s on 4 vCPUs (AMD EPYC).", "r²SCAN single point, 3 runs (12 atoms): from 20 s (160 k-points, light settings) to 29 s (24 k-points, spin-polarised) on 4 vCPUs (AMD EPYC), summing to 71 s.", "r²SCAN single point, 9 runs: from 11 s (12 atoms, 120 k-points, spin-polarised, light settings) to 24 s (24 atoms, 80 k-points, spin-polarised, light settings) on 16 vCPUs (AMD EPYC), summing to 2.3 min.", "r²SCAN relaxation (12 atoms, 120 k-points, 5 steps): 14 s on 16 vCPUs (AMD EPYC).", "r²SCAN single point with band energies (12 atoms, 144 k-points, bands at 124 k-points): 23 s on 16 vCPUs (AMD EPYC).", "Together these used 52 vCPU-minutes."]}}